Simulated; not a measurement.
{"formula": "MnPO4", "space_group": "Pnma", "property": "core-level shift in X-ray photoemission", "of": {"line": "Mn 2p", "reference": "ferromagnetic MnP, in space group 62"}, "method": {"name": "r²SCAN without a U or spin–orbit coupling, with a core electron lifted to the lowest empty level on one atom in a supercell of 96 atoms, and the valence electrons relaxed (ΔSCF). Our own script subtracts the reference crystal's result", "program": "VASP 6.6.1, with our DFT code and pydefect 0.10.1 for a charged supercell's images", "known_error": "Our only tests on magnets were ten lines of Fe, Co, Ni, NiO, Co₃Sn₂S₂, CuBi₂O₄ and VN (to which r²SCAN gives moments), of which divalent Cu's lay 1.9 eV below the measured one with the electron lifted as here, and the others from 0.7 below to 0.4 above, while in ionic oxides without moments most lines were about 1 eV too high."}, "notes": ["Counted from the valence band's top, as the known error's measurements of such crystals are too, a shift tells as much of that top as of the atom's charge. Counted from the Fermi level, as most spectra are, the line would lie higher by up to that top's real distance from the conduction band. The top is r²SCAN's, whose error differs between kinds of state, so a small shift between two crystals with unlike tops may be the functional's.", "A positive shift is a higher binding energy than the reference's. The initial-state part is from the level's depth in the ground state, and the screening part is positive where the hole is screened less well than in the reference. Satellites, vibrations and surfaces are left out.", "The reference was calculated at its measured structure.", "The remaining notes are on the crystal's structure and ground state.", "In our tests on oxides, the gap in r²SCAN with a U missed measured ones by 0.5 eV on average, and was about as often too wide as too narrow.", "r²SCAN+U can choose the wrong magnetic order, or give one to a crystal that really has none."], "structure": {"cell": {"a": 9.681, "b": 5.941, "c": 4.812}, "sites": [["Mn", "4c", 0.2133, 0.25, 0.0839], ["P", "4c", 0.4023, 0.25, 0.6013], ["O", "4c", 0.0583, 0.25, 0.8505], ["O", "4c", 0.3773, 0.25, 0.2874], ["O", "8d", 0.1673, 0.5476, 0.2478]], "relaxed_in": "r²SCAN+U (U = 1.7 eV on Mn)", "starting_structure": "a calculated one from the Open Quantum Materials Database"}, "values": {"binding_energy_from_the_valence_band_top_eV": 639.5, "binding_energy_shift_eV": 0.8, "initial_state_part_eV": -0.32, "screening_part_eV": 1.12, "counted_from": "the valence band's top", "reference_counted_from": "the Fermi level"}, "ground_state": {"method": "r²SCAN+U", "program": "our DFT code", "energy_above_hull_meV_per_atom": 16, "magnetic_order": "antiferromagnetic"}, "notes_on_the_results": {"notes": ["The spins were started in the crystal's antiferromagnetic order, but without its U. The calculated moment on Mn, if it is real, would split the line into a multiplet. That is left out, since the level is averaged over both spins, so a spectrum's tallest peak may lie elsewhere. The hole changes its atom's valence moment from 3.2 to 3.8 μB. A real line then has satellites, and this is the energy of its best screened part.", "In r²SCAN, whose gaps are usually too narrow, the hole pulls an empty level down to the valence band, and electrons fall into it. That makes the energy less sure than usual. With the core electron taken out, the supercell's charge then spreads through that band, and a point charge's correction for its periodic images doesn't apply. So the energy is a neutral supercell's, in which the core electron stays, and which has no such correction. That stands for photoemission with the lowered level filled, since taking an electron from the valence band's top, far from the hole, costs nothing on this scale. If a real hole pulls such a level down too, its line has satellites, and this is the energy of its best screened part.", "In the reference, the hole changes its atom's moment from 1.9 to 0.3 μB, which is part of the screening there.", "The level's depth is from the crystal's own cell, and the screening part from two runs of the supercell with the same settings, with the hole and without. There the hole's atom is a species of its own, and the others may have softer PAW files. The neutral supercell was run beside a charged one, and is taken since its energy is lower than that one's with the correction. Its valence band's top is placed by a further run of the crystal's own cell, with the other atoms' PAW files. The neutral supercell was run a second time, with direct minimisation tried first, since its first run had ended in a higher electronic state.", "The remaining notes are on the crystal's structure and ground state.", "The crystal lies 16 meV per atom above another structure of this formula, one built by analogy with a form of MnAsO₄, in space group P2_1/c."]}, "run_times": {"this_property": ["Our DFT code, PBEsol+U DFPT permittivity and Born charges with their ground state (24 atoms, 90 k-points, 192-point k-mesh for the field's response in a reduced basis, spin-polarised): 4.1 min on 16 vCPUs (AMD EPYC).", "pydefect, image-charge correction: 2 s on 4 vCPUs (AMD EPYC).", "Its runs, timed or not, include those on its reference."]}}